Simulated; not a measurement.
{"formula": "La2Rh3Ge", "space_group": "R-3m", "property": "electric field gradients and quadrupole couplings", "method": {"name": "r²SCAN", "program": "dft", "known_error": "In our tests on 74 crystals, 83 quadrupole couplings of various elements lay typically 10% from the measured ones, and within 25% four times in five, though small ones can be far off."}, "notes": ["The gradients are for atoms at rest. Vzz is the tensor's principal value of largest size. A coupling is the size of eQVzz/h, for the isotope's tabulated quadrupole moment Q (Stone, IAEA, INDC(NDS)-0833, 2021)."], "caution": "Some of these results are doubtful; see the notes after them.", "structure": {"cell": {"a": 5.73, "c": 12.011}, "sites": [["La", "6c", 0, 0, 0.3681], ["Rh", "9d", 0.5, 0, 0.5], ["Ge", "3a", 0, 0, 0]], "relaxed_in": "r²SCAN", "starting_structure": "a calculated one from the Open Quantum Materials Database"}, "values": {"sites": {"La": {"Vzz_1e21_V_per_m2": 10.0, "asymmetry": 0.0, "Vzz_axis": "along c (towards a neighbouring La)", "isotope": "139La", "quadrupole_coupling_size_MHz": 49.9, "highest_NQR_line_MHz": 10.7}, "Rh": {"Vzz_1e21_V_per_m2": 9.67, "asymmetry": 0.49}, "Ge": {"Vzz_1e21_V_per_m2": -2.55, "asymmetry": 0.0, "isotope": "73Ge", "quadrupole_coupling_size_MHz": 12.1, "highest_NQR_line_MHz": 2.02}}}, "ground_state": {"method": "r²SCAN", "program": "dft", "energy_above_hull_meV_per_atom": 16, "magnetic_order": "none"}, "notes_on_the_results": {"notes": ["At Rh and Ge, a coarser mesh of k-points may change the gradient by up to a quarter, or by 0.04 × 10²¹ V/m² where it is small."]}, "run_times": {"this_property": ["r²SCAN single point with electric field gradients (6 atoms, 16×16×16 k-mesh): 17 s on 16 vCPUs (AMD EPYC).", "r²SCAN single point with electric field gradients (6 atoms, 12×12×12 k-mesh): 28 s on 4 vCPUs (AMD EPYC).", "Together these used 6.4 vCPU-minutes."]}}